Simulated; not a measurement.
{"formula": "CaPtAs", "space_group": "P-6m2", "property": "orbital make-up of the electronic states", "method": {"name": "r²SCAN, with Löwdin's projections of the states", "program": "our DFT code", "known_error": "In our tests on 61 crystals, our DFT code and VASP agreed within 0.05 eV on a centre and 1 point on a share nine times in ten, but another choice of orbitals often changes a share by 10 to 60% of itself, and typically moves a centre by 0.1 eV, or by 0.3 for an early metal's d and 0.7 for a metal's p."}, "notes": ["Our DFT code projects the states on free atoms' orbitals, made orthogonal by Löwdin's method, and our own script averages over energy, so counts and shares are approximate.", "A shell's centre is the mean energy of the middle 80% of its filled states, over all its element's atoms, and its marks are the means around their 10% and 90% points. Its count includes its share of the bonds, so a formally empty shell has one too.", "Energies are from the Fermi level, and states are counted down to −12 eV, or −17 for As 4s and As 4p. A shell may have gaps between its marks, so its centre is a mean and needn't be a level. Weight in a distant band can pull a mark far out, and the centre too.", "Densities of states are of both spins, and are converged to about 5%, except beside narrow peaks and in dips. Those at the Fermi level are averaged over about 0.1 eV, so beside a steep edge they take in its tail.", "The rest of the states lies in shells that aren't named, such as most elements' outer s, or in no orbital, as between the atoms. Most metals' empty p shells aren't projected on, so their neighbours' counts and shares take in part of that weight.", "The empty d shell of Ca is projected on for the shares, and not for the counts.", "The d shell of Ca is wide enough to take in part of the neighbours' states, so its weight at the Fermi level can be too high.", "These states are calculated without spin–orbit coupling, which would split Pt 5d."], "values": {"filled_shells": {"Pt 5d": {"electrons_per_atom": 9.2, "centre_eV": -3.27, "lower_mark_eV": -5.2, "upper_mark_eV": -1.4}, "As 4s": {"electrons_per_atom": 1.7, "centre_eV": -11.49, "lower_mark_eV": -12.1, "upper_mark_eV": -6.0}, "As 4p": {"electrons_per_atom": 4.1, "centre_eV": -3.43, "lower_mark_eV": -5.8, "upper_mark_eV": -0.5}}, "states_at_the_fermi_level_per_eV_per_atom": 0.52, "mean_states_per_eV_per_atom_in_ranges_from_the_fermi_level": {"−1.5 to 0 eV": 0.61, "−0.3 to 0 eV": 0.58, "0 to 0.3 eV": 0.42, "0 to 1.5 eV": 0.27}, "shares_at_the_fermi_level_percent": {"As 4p": 44, "Pt 5d": 32, "Ca 3d": 16, "As 4s": 2, "the rest": 7}, "states_at_the_fermi_level_per_eV_per_atom_of_its_element": {"Ca 3d": 0.25, "Pt 5d": 0.5, "As 4s": 0.028, "As 4p": 0.69}}, "structure": {"cell": {"a": 4.216, "c": 12.493}, "sites": [["Ca", "1a", 0, 0, 0], ["Ca", "2g", 0, 0, 0.3331], ["Pt", "1d", "1/3", "2/3", 0.5], ["Pt", "2i", "2/3", "1/3", 0.1673], ["As", "1f", "2/3", "1/3", 0.5], ["As", "2h", "1/3", "2/3", 0.1632]], "relaxed_in": "r²SCAN", "starting_structure": "a calculated one from the Alexandria database"}, "ground_state": {"method": "r²SCAN", "program": "our DFT code", "energy_above_hull_meV_per_atom": 19, "magnetic_order": "none"}, "notes_on_the_results": {"notes": ["Within 1.5 eV of the Fermi level the density of states, per eV and atom and averaged over about 0.1 eV, is highest (0.70) at −1.25 eV. Within 1.5 eV of the Fermi level it is lowest (0.13) at +0.95 eV.", "The remaining notes are on the crystal's structure and ground state.", "The crystal lies 19 meV per atom above another structure of this formula, one from Alexandria in space group I4_1md."]}, "run_times": {"this_property": ["Our DFT code, r²SCAN single point with density of states, 2 runs (9 atoms, 300 k-points, 1,944-point k-mesh for the density of states): 26 to 42 s each on 16 vCPUs (Intel Xeon).", "Of these, the runs added for the analysis of the shells (methods run: r²SCAN) used 11 vCPU-minutes.", "Of these, the runs added for the analysis of the Fermi level (methods run: r²SCAN) used 6.9 vCPU-minutes.", "A calculation may also rest on runs that weren't added for it."]}}